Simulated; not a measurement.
{"formula": "AgZnPO4", "space_group": "P2_1", "property": "point defect", "of": {"defect": "Zn vacancy", "site": ["Zn", "2a", 0.4785, 0.6879, 0.171]}, "method": {"name": "HSE06 supercell at one k-point, with the atoms held where r²SCAN left them after a search in PBEsol, and corrected for its size", "program": "VASP 6.6.1, with our DFT code for the band gap and the permittivities, and pydefect 0.10.1 for the correction", "known_error": "This sort of defect wasn't checked systematically, but donors' levels deeper than 0.1 eV were 0.3 eV from measured ones on average, and anion vacancies' 0.5 eV; it binds localised holes less deeply than our study in r²SCAN, by up to 2 eV in the widest gaps."}, "notes": ["Only the nearest neighbours are listed, so longer bonds may be left out.", "The remaining notes are on the crystal's structure and ground state.", "r²SCAN puts Cu's and Ag's filled d levels too high, so such a compound's gap is typically 0.8 to 1.5 eV too narrow, and can close."], "caution": "Some of these results are doubtful; see the notes after them.", "structure": {"cell": {"a": 5.009, "b": 8.322, "c": 8.889, "beta": 90.42}, "sites": [["Ag", "2a", 0.0392, 0, -0.0018], ["Ag", "2a", 0.459, 0.0055, 0.5073], ["Zn", "2a", 0.0555, 0.6927, 0.6689], ["Zn", "2a", 0.4785, 0.6879, 0.171], ["P", "2a", 0.0211, 0.3098, 0.6652], ["P", "2a", 0.4368, 0.2979, 0.1655], ["O", "2a", 0.1574, 0.7789, 0.474], ["O", "2a", 0.1641, 0.8195, 0.1967], ["O", "2a", 0.1734, 0.4703, 0.6519], ["O", "2a", 0.2301, 0.1745, 0.6821], ["O", "2a", 0.2565, 0.798, 0.8266], ["O", "2a", 0.3243, 0.2101, 0.3039], ["O", "2a", 0.3289, 0.4717, 0.163], ["O", "2a", 0.3403, 0.2139, 0.0199]], "relaxed_in": "r²SCAN", "starting_structure": "a calculated one from the Alexandria database"}, "values": {"host_band_gap_eV": 3.89, "stable_charges": [0, -1, -2], "further_charges_may_be_stable": true, "transition_levels": [{"charges": "0/-1", "above_valence_band_eV": null, "below_conduction_band_eV": null}, {"charges": "-1/-2", "above_valence_band_eV": 1.62, "below_conduction_band_eV": 2.27}]}, "ground_state": {"method": "r²SCAN", "program": "our DFT code", "energy_above_hull_meV_per_atom": 9, "magnetic_order": "none"}, "notes_on_the_results": {"notes": ["Charges from +2 to −2 were calculated, in a supercell of 56 atoms whose images lie 9.7 Å apart. There, at one mean-value k-point, away from Γ, VASP relaxed 36 defect structures with PBEsol, and then, with r²SCAN, the best at each charge that the defect held. A relaxation stops, often at its first step in the second functional, once it is predicted to gain under 4 meV more in the first or 8 meV in the second, and that gain is counted. One that runs out of steps may have up to 50 meV left. The size correction (after Kumagai and Oba) uses a static permittivity of 8.0 to 8.6 by axis. Of two sites it is on the one that is lowest at a charge of −2, by 0.19 eV in PBEsol. Its other charges were started only there, and on another site its levels may differ.", "VASP then ran HSE06 on three of the defect's structures and on the perfect cell, with the atoms held. Those are the states that were stable in r²SCAN or might become so, and the hybrid hasn't tested any other charge. The valence-band top is the perfect cell's highest level, moved by r²SCAN's step from its k-point to the true top, and the gap of 3.9 eV is HSE06's by our DFT code.", "As the Fermi level rises through the gap, the defect's charge goes from 0 to −1, then −2. (0/−1) isn't settled: at a charge of 0, a further hole may well be held like the one before it, but this method can't show by how much. (−1/−2) lies 1.62 eV above the valence-band top and 2.27 eV below the conduction-band bottom. It isn't known whether the defect can turn positive.", "Counting from the valence-band top, the study from r²SCAN's energies, in the same gap, has (0/−1) not settled; (−1/−2) at 2.45 eV. That study's energy at a charge of −1 isn't plain r²SCAN's, whose self-interaction tends to spread a carrier. The trapped hole's energy is taken from its orbital, as calculated in the same structure without that carrier.", "At a charge of −2, its 4 nearest O (at first 1.95 Å away) move by 0.1 to 0.4 Å outwards. At a charge of −1, with one unpaired electron and 46% of the atoms' spin on one Ag, one Ag atom nearby moves 1.1 Å towards the site, and then has 5 O at 2.13 to 2.49 Å, while one other Ag atom moves 0.7 Å towards the site.", "With self-interaction taken out, the study in r²SCAN traps a hole 2.45 eV from the valence-band top, at a charge of −1. Methods can differ by half an eV or more on such a carrier, even on one structure.", "At a charge of +2, +1 and 0 at least one starting structure didn't settle, or rearranged the whole cell, and is left out. At a charge of 0 or above, the vacancy's holes can bond the anions around it in many ways. So further starting structures brought those anions together, or moved one towards the empty site. The most promising new structures, if any, were also relaxed in r²SCAN, and count where it finds them clearly lower. A still lower one isn't ruled out.", "HSE06 often makes so wide a gap too narrow, by a few tenths of an eV or, in the widest, by over 2 eV, so levels may lie further from one edge or both than is given, and one just inside the true gap may be missed.", "The remaining notes are on the crystal's structure and ground state.", "The crystal lies 9 meV per atom above another structure of this formula, a measured one (COD 2228075) in space group P2_1/c."]}, "run_times": {"this_property": ["Our DFT code, r²SCAN single point (28 atoms, 24 k-points): 37 s on 4 vCPUs (Intel Xeon).", "Our DFT code, HSE06 single point with band energies (28 atoms, 45 k-points, bands at 4 k-points): 10 min on 16 vCPUs (Intel Xeon).", "Our DFT code, r²SCAN single point with band energies (28 atoms, 54 k-points, bands at 4 k-points): 16 s on 16 vCPUs (Intel Xeon).", "Our DFT code, r²SCAN DFPT Γ-point phonons, permittivity and Born charges with their ground state (28 atoms, 54 k-points, further k-points of its own for the field's response): 5.4 min on 16 vCPUs (Intel Xeon).", "pydefect, finite-size charge corrections, 40 runs: 2 to 4 s each on 4 vCPUs, summing to 91 s.", "Its runs, timed or not, include those on the perfect crystal, and the semilocal search for the defect's structures."]}}